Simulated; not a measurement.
{"material": "amorphous Mg₀.₇Er₀.₃O₁.₁₅ on GaN", "family": "amorphous insulators on GaN and silicon carbide", "design": {"channel": "GaN", "host": "Mg", "guest": "Er", "share": 0.3, "nitrogen": 0}, "what": "one cell of amorphous Mg₀.₇Er₀.₃O₁.₁₅", "formula": "Er16Mg38O62", "method": "Quenched from the melt with the learned potential PET-MAD, which also gave the vibrations, and relaxed with its cell in r²SCAN (our DFT code). The gap with vibrations is from one snapshot, so its difference from the gap at rest is noisy. A gap is at Γ. It passes over one filled level for every 20 anions, and up to as many empty ones that are spread over fewer than ten atoms. The optical permittivity is from r²SCAN in VASP.", "check_against_measurements": {"summary": "Barriers for holes were compared with 18 photoemission values from three groups, mostly of simple oxides on GaN. A change of insulator within one group's values was 0.63 eV off, against 1.03 eV for predicting no change, but among the metal oxides alone it was hardly better than predicting no change. Barriers for electrons failed the same check (1.6 eV off, no better than no change), and oxynitrides, the interface's own dipole and the other properties are unchecked.", "properties": {"barrier for holes": {"bar": "missed, with an error in a change of 0.63 eV, where 0.5 was allowed and predicting no change gives 1.03", "least_change_taken_as_resolved": "0.65 eV"}}, "failed": {"barrier for electrons": "an error in a change of 1.63 eV, against a bar of 0.50 and 1.60 for predicting no change"}}, "known_limit": "Against 12 measured cases on GaN and SiC, ten of this method's conduction edges were within about 0.8 eV, as often high as low. MgO's was about 3 eV too low, and that of an oxide of Al and Ti 1.5 eV too high. So a change in the barrier for electrons between insulators was no better than predicting none. Where our DFT code holds a lanthanide's 4f shell in the core, it uses pslibrary's PAW files with an added f projector. That projector was set by agreement with VASP, so a repeat in VASP isn't wholly independent.", "caveats": ["The learned potential treated Er as Y. DFT has Er with its 4f shell in the core, so the edges leave out any 4f levels.", "By our own rule, a cell is partly crystallised if its cations' strongest Bragg peak is over half a perfect crystal's. Glassy ones have 0.15 to 0.4 of it, and some lie between.", "The hybrid's gaps of these glasses can miss those of real films by about 2 eV either way. Silica's is 9.9 eV against a measured 8.9 (Afanas'ev and Stesmans, 2000), and MgO's barriers on GaN are 2.3 eV for holes and 0.1 for electrons, against a measured 1.2 and 2.8 (Supardan and colleagues, 2019)."], "quench_ps": 13.8, "partly_crystallised": false, "density_g_cm3": 5.386, "optical_permittivity_zz": 3.301, "gap_ev": {"r2scan": 3.722, "hse06": 4.678, "dielectric_dependent_pbe0": 5.899, "dielectric_dependent_pbe0_with_vibrations": 5.632}, "cations": {"Er": {"anions_around": 6.625, "median_bond_angstrom": 2.295}, "Mg": {"anions_around": 4.579, "median_bond_angstrom": 2.017}}, "largest_force_left_ev_angstrom": 0.036, "structure_from_learned_potential": {"lattice_angstrom": [[11.329, 0.0, 0.0], [0.0, 11.329, 0.0], [0.0, 0.0, 11.329]], "sites_fractional": [["O", 0.9585, 0.2848, 0.6999], ["O", 0.9721, 0.2202, 0.3757], ["Mg", 0.645, 0.5929, 0.6299], ["Mg", 0.4128, 0.9936, 0.1026], ["Er", 0.4076, 0.5225, 0.69], ["O", 0.3019, 0.1892, 0.4247], ["O", 0.8958, 0.6711, 0.3625], ["Er", 0.5189, 0.7557, 0.8987], ["Mg", 0.8883, 0.7044, 0.7348], ["Er", 0.7378, 0.8707, 0.0829], ["O", 0.5162, 0.0632, 0.3434], ["Er", 0.6803, 0.3585, 0.4871], ["Mg", 0.2212, 0.5647, 0.4814], ["O", 0.7867, 0.5046, 0.5649], ["Er", 0.1122, 0.8846, 0.5634], ["O", 0.3713, 0.1591, 0.0581], ["Er", 0.7643, 0.5865, 0.218], ["Mg", 0.6225, 0.476, 0.8915], ["Mg", 0.135, 0.9714, 0.1344], ["Mg", 0.3101, 0.9084, 0.8048], ["O", 0.4319, 0.8159, 0.3639], ["O", 0.9201, 0.448, 0.1747], ["O", 0.5683, 0.6023, 0.7894], ["O", 0.9045, 0.98, 0.4544], ["Mg", 0.5982, 0.8425, 0.6694], ["Mg", 0.8056, 0.9379, 0.8271], ["O", 0.2244, 0.705, 0.5859], ["O", 0.7369, 0.4058, 0.3106], ["O", 0.8833, 0.7335, 0.1319], ["O", 0.3896, 0.6323, 0.9985], ["O", 0.4318, 0.8159, 0.7251], ["Er", 0.8773, 0.1495, 0.5533], ["O", 0.5799, 0.9897, 0.0655], ["Mg", 0.4194, 0.3148, 0.5024], ["Mg", 0.6761, 0.1348, 0.0578], ["O", 0.0904, 0.0436, 0.9856], ["Mg", 0.8244, 0.0435, 0.3092], ["Mg", 0.0574, 0.9112, 0.8688], ["O", 0.1032, 0.8657, 0.3687], ["O", 0.9672, 0.7613, 0.5911], ["O", 0.8074, 0.0358, 0.9727], ["O", 0.7378, 0.7393, 0.6531], ["O", 0.3731, 0.8847, 0.9686], ["O", 0.637, 0.9056, 0.8262], ["Mg", 0.4706, 0.6428, 0.3806], ["Er", 0.141, 0.3075, 0.4348], ["Mg", 0.8426, 0.4227, 0.0023], ["O", 0.5766, 0.5825, 0.2663], ["O", 0.3039, 0.6083, 0.3362], ["O", 0.5164, 0.321, 0.3617], ["O", 0.1893, 0.2306, 0.7514], ["Mg", 0.8645, 0.3029, 0.2602], ["Mg", 0.2692, 0.752, 0.9977], ["Mg", 0.9576, 0.8218, 0.266], ["Mg", 0.5609, 0.2713, 0.7325], ["O", 0.1296, 0.5651, 0.145], ["Mg", 0.6269, 0.1845, 0.2881], ["O", 0.9911, 0.5029, 0.9451], ["Mg", 0.2737, 0.4962, 0.2091], ["O", 0.6144, 0.1884, 0.8933], ["O", 0.2846, 0.989, 0.2273], ["Er", 0.299, 0.1131, 0.6329], ["Er", 0.3708, 0.2453, 0.2351], ["O", 0.1978, 0.3494, 0.9732], ["Er", 0.0208, 0.6779, 0.0112], ["O", 0.743, 0.8852, 0.2851], ["O", 0.4775, 0.1811, 0.6031], ["O", 0.5433, 0.4113, 0.6121], ["O", 0.2452, 0.5245, 0.7984], ["O", 0.3768, 0.0719, 0.8108], ["O", 0.9921, 0.555, 0.7041], ["O", 0.4673, 0.3873, 0.8613], ["Mg", 0.019, 0.5479, 0.2804], ["O", 0.1537, 0.7607, 0.8701], ["Mg", 0.1467, 0.6516, 0.7335], ["Mg", 0.0576, 0.1266, 0.7146], ["Mg", 0.5203, 0.5908, 0.1037], ["Mg", 0.0481, 0.0502, 0.3733], ["O", 0.9286, 0.2664, 0.9905], ["O", 0.7891, 0.1592, 0.1887], ["Er", 0.2365, 0.1609, 0.9253], ["Mg", 0.8602, 0.4303, 0.7003], ["O", 0.3033, 0.9455, 0.5322], ["Er", 0.8121, 0.2071, 0.8356], ["O", 0.0683, 0.4972, 0.4367], ["Er", 0.0964, 0.399, 0.808], ["O", 0.9799, 0.0006, 0.2126], ["O", 0.1528, 0.8019, 0.1166], ["O", 0.7681, 0.403, 0.8412], ["Er", 0.807, 0.8192, 0.4877], ["Mg", 0.0691, 0.405, 0.0789], ["O", 0.9119, 0.8077, 0.8739], ["Mg", 0.3311, 0.4694, 0.9512], ["O", 0.0947, 0.1035, 0.5424], ["O", 0.1573, 0.9761, 0.7421], ["Mg", 0.4907, 0.2795, 0.9971], ["O", 0.4137, 0.4267, 0.1269], ["O", 0.7279, 0.163, 0.4261], ["Mg", 0.9328, 0.1086, 0.069], ["O", 0.4934, 0.6487, 0.5505], ["Mg", 0.5313, 0.0316, 0.8864], ["Mg", 0.356, 0.0195, 0.3851], ["Mg", 0.3805, 0.7898, 0.5604], ["O", 0.2898, 0.4208, 0.5464], ["Mg", 0.5799, 0.9034, 0.3511], ["Mg", 0.583, 0.4052, 0.2177], ["Er", 0.2542, 0.7901, 0.284], ["O", 0.2023, 0.3436, 0.2553], ["O", 0.723, 0.2335, 0.651], ["O", 0.6278, 0.7238, 0.0567], ["Mg", 0.5926, 0.0894, 0.5144], ["O", 0.8997, 0.0502, 0.7328], ["O", 0.6337, 0.9214, 0.5212], ["O", 0.5696, 0.2466, 0.1438], ["O", 0.6729, 0.4815, 0.0624], ["Mg", 0.9461, 0.588, 0.523]]}, "structure_after_r2scan": {"lattice_angstrom": [[11.3, -0.027, 0.011], [-0.027, 11.116, -0.221], [0.011, -0.221, 11.276]], "sites_fractional": [["O", 0.9598, 0.2826, 0.702], ["O", 0.9725, 0.2179, 0.3763], ["Mg", 0.6529, 0.5869, 0.6314], ["Mg", 0.4219, 0.9973, 0.1173], ["Er", 0.4147, 0.5512, 0.698], ["O", 0.3079, 0.1883, 0.431], ["O", 0.8947, 0.6686, 0.3611], ["Er", 0.5166, 0.7768, 0.9118], ["Mg", 0.8909, 0.7042, 0.7294], ["Er", 0.7448, 0.8679, 0.0842], ["O", 0.4988, 0.058, 0.2939], ["Er", 0.6807, 0.3541, 0.4888], ["Mg", 0.2215, 0.5634, 0.479], ["O", 0.7942, 0.4961, 0.5687], ["Er", 0.1086, 0.8848, 0.5611], ["O", 0.3758, 0.161, 0.0571], ["Er", 0.7682, 0.5855, 0.2191], ["Mg", 0.6277, 0.4954, 0.8958], ["Mg", 0.1352, 0.9697, 0.1276], ["Mg", 0.2967, 0.9029, 0.8081], ["O", 0.4255, 0.8232, 0.361], ["O", 0.918, 0.4457, 0.1728], ["O", 0.5766, 0.6206, 0.7926], ["O", 0.907, 0.9766, 0.453], ["Mg", 0.5841, 0.8175, 0.6608], ["Mg", 0.7919, 0.929, 0.8159], ["O", 0.2171, 0.7087, 0.5814], ["O", 0.7393, 0.4072, 0.3182], ["O", 0.8825, 0.7276, 0.1295], ["O", 0.3921, 0.6398, 0.0049], ["O", 0.409, 0.7877, 0.7348], ["Er", 0.8858, 0.1514, 0.5505], ["O", 0.5814, 0.9759, 0.0475], ["Mg", 0.4212, 0.32, 0.5113], ["Mg", 0.6756, 0.13, 0.0541], ["O", 0.0896, 0.047, 0.9846], ["Mg", 0.8274, 0.0414, 0.31], ["Mg", 0.0439, 0.9139, 0.8654], ["O", 0.1053, 0.858, 0.368], ["O", 0.9647, 0.7625, 0.5862], ["O", 0.8062, 0.0297, 0.9659], ["O", 0.7417, 0.7406, 0.6488], ["O", 0.3616, 0.8917, 0.9751], ["O", 0.62, 0.9116, 0.8067], ["Mg", 0.4713, 0.6504, 0.3814], ["Er", 0.1463, 0.3041, 0.4352], ["Mg", 0.8391, 0.4195, 0.0007], ["O", 0.5831, 0.5913, 0.27], ["O", 0.3064, 0.6073, 0.3363], ["O", 0.5194, 0.3208, 0.3685], ["O", 0.1904, 0.229, 0.7554], ["Mg", 0.8652, 0.3017, 0.2603], ["Mg", 0.2642, 0.7515, 0.995], ["Mg", 0.9631, 0.8174, 0.2629], ["Mg", 0.5662, 0.29, 0.7414], ["O", 0.1306, 0.561, 0.1439], ["Mg", 0.6269, 0.1779, 0.2889], ["O", 0.9893, 0.4974, 0.9383], ["Mg", 0.2731, 0.4879, 0.2083], ["O", 0.6163, 0.1924, 0.894], ["O", 0.2737, 0.9876, 0.2293], ["Er", 0.3012, 0.1172, 0.6345], ["Er", 0.3802, 0.238, 0.2412], ["O", 0.1998, 0.3528, 0.9699], ["Er", 0.017, 0.6773, 0.0057], ["O", 0.7391, 0.8834, 0.283], ["O", 0.48, 0.1882, 0.6129], ["O", 0.549, 0.4271, 0.6153], ["O", 0.2511, 0.5326, 0.8007], ["O", 0.3693, 0.0673, 0.8075], ["O", 0.9994, 0.5562, 0.7025], ["O", 0.4746, 0.4001, 0.8653], ["Mg", 0.0206, 0.5448, 0.2787], ["O", 0.1453, 0.7645, 0.8711], ["Mg", 0.1497, 0.6551, 0.7311], ["Mg", 0.057, 0.1245, 0.7162], ["Mg", 0.5229, 0.5941, 0.1074], ["Mg", 0.054, 0.044, 0.3694], ["O", 0.9231, 0.2619, 0.9889], ["O", 0.7891, 0.1517, 0.1884], ["Er", 0.2386, 0.1608, 0.9283], ["Mg", 0.8681, 0.4324, 0.7079], ["O", 0.3014, 0.9483, 0.5357], ["Er", 0.8106, 0.2021, 0.8335], ["O", 0.07, 0.4915, 0.4323], ["Er", 0.1078, 0.4014, 0.8028], ["O", 0.9792, 0.9942, 0.2097], ["O", 0.1435, 0.7961, 0.1153], ["O", 0.7616, 0.4021, 0.8375], ["Er", 0.8056, 0.8179, 0.4849], ["Mg", 0.063, 0.403, 0.069], ["O", 0.9024, 0.8032, 0.8763], ["Mg", 0.3341, 0.4743, 0.952], ["O", 0.0953, 0.1044, 0.5411], ["O", 0.148, 0.9721, 0.7401], ["Mg", 0.497, 0.2931, 0.0049], ["O", 0.4195, 0.4281, 0.1285], ["O", 0.7249, 0.1552, 0.4289], ["Mg", 0.9306, 0.1051, 0.0669], ["O", 0.5037, 0.6664, 0.5518], ["Mg", 0.523, 0.0405, 0.8826], ["Mg", 0.3555, 0.0141, 0.3842], ["Mg", 0.3705, 0.793, 0.5609], ["O", 0.2888, 0.4256, 0.5534], ["Mg", 0.5772, 0.9111, 0.3507], ["Mg", 0.5856, 0.408, 0.2254], ["Er", 0.2512, 0.7856, 0.2759], ["O", 0.211, 0.3338, 0.2613], ["O", 0.7213, 0.2222, 0.6507], ["O", 0.6336, 0.7211, 0.0503], ["Mg", 0.6184, 0.0943, 0.5626], ["O", 0.895, 0.0452, 0.7269], ["O", 0.6282, 0.9212, 0.5222], ["O", 0.5753, 0.247, 0.1467], ["O", 0.6761, 0.4798, 0.0661], ["Mg", 0.9481, 0.5843, 0.5204]]}, "run_times": ["r²SCAN and HSE06 on the channel's crystal in our DFT code (4 atoms): 11 s on 16 vCPUs (Intel Xeon).", "melt, quench and vibrations of the glass with PET-MAD, 6 runs (116 atoms): 2,116 to 2,532 s each on 4 vCPUs (AMD EPYC).", "r²SCAN relaxation of the glass in our DFT code, 6 runs (116 atoms): 96 to 705 s each on 16 vCPUs (AMD EPYC).", "levels of the glass in our DFT code, once with HSE06 and twice with dielectric-dependent PBE0, 6 runs (116 atoms): 273 to 494 s each on 16 vCPUs (AMD EPYC).", "melt and quench of the insulator on the channel with PET-MAD, 10 runs (306 atoms): 1,320 to 2,183 s each on 16 vCPUs (AMD EPYC).", "r²SCAN relaxation of the stack in our DFT code, 10 runs (396 atoms): 526 to 1,366 s each on 16 vCPUs (AMD EPYC, Intel Xeon)."]}